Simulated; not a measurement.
{"film": "amorphous In–Ga oxide (In:Ga = 1:1)", "defect": "a doubly ionised oxygen vacancy", "series": "Oxygen vacancies in whole cells of amorphous In–Ga–Zn oxides, from film to film", "method": "Plane-wave PAW DFT in our DFT code, at the one k-point (¼, ¼, ¼) and at the film's own fixed lattice. r²SCAN found the structures, with the middle of a smooth cutoff at 330 eV in the searches and then at 540 eV. HSE06, DD-PBE0 and HISS are single points at those structures, at 510 eV. DD-PBE0 has 1/ε∞ = 0.275 of exact exchange, by the film's calculated ε∞, and HISS is a double range-separated hybrid. An even number of electrons was relaxed without spin, and then tested for a lower magnetic state in r²SCAN, but not in the hybrids. \"HSE06, relaxed\" has each structure converged again in HSE06. The search alone was at the k-point (½, ½, ½). A site is named by the metals about its O in the perfect film. A vacancy's site is the O's place that is left over when all O are matched to those by the least movement. The vacancy was relaxed at every O, and again with each near O halfway into it. Further starts came from a learned potential, which relaxed nine hard shakes at every O, and annealed the 16 lowest sites for 16 ps at up to 900 K. The neutral vacancy was relaxed at every O and about the lowest ionised forms, with metals drawn together, but had no anneal of its own, which may raise the level. A neutral form counts only if it keeps its electrons, though one that gives them to the conduction band may lie lower. A minimum or a hop wasn't kept if its atoms that move over 0.5 Å (16 or more, for a neutral form) form a chain across the cell, and so join their own images. A glass can relax for good when it's disturbed. So at low or limiting minima the defect was undone and the film relaxed, and any gain of over 0.05 eV was added back there, and at each minimum that is nearer to that film than to the first. That test can miss a gain, so a low site may still owe some of its depth to one. It can also find a gain that a form hadn't taken, which puts that form too high. A vacancy's O was put back in its own place and in other holes, 24 of them for the lowest sites. A minimum's chain across the cell was counted from the first film. But once the search had ended, up to two refused minima of charge +2 were tested further, if they lay over 0.05 eV under the lowest and had no chain as counted from a film that had relaxed for good. Each was kept if it stayed that low after more tests for a gain, and also after allowing for its change against plain vacancies in a cell four times as large. A gain that those tests found was also added back at any kept minimum that is nearer to its film than to every earlier one. The table's energies are r²SCAN single points at 540 eV on the search's structures. An O's lowest minimum may also be one that the search for hops came upon, and the low sites were searched hardest. The cell's lowest were relaxed again at 540 eV. A linear fit of ours, of the hybrids' energies to interatomic distances, then picked any further minima of charge +2 that a hybrid might put under the lowest, and up to three of those were converged too. One was passed over if it lay in another relaxed film, or if its own or a neighbour's undoing showed a gain in r²SCAN, or by that fit one of over half its depth in a hybrid. No value is the fit's. A formation energy has the Fermi level at the same method's conduction edge, with the atoms at rest, counts O from ½O₂ and H from ½H₂, and has Kumagai and Oba's correction for a charge's images, as the mean over the cell's converged structures at that charge. The level is the Fermi level at which the lowest forms that were found at the two charges tie, wherever they lie in the cell. It's counted from that edge, so one in the gap is negative. Lengths, charges and harmonic wavenumbers are r²SCAN's. In, Ga and Zn count as bonded to O within 2.65, 2.35 and 2.5 Å, and to H within 2.45, 2.2 and 2.25. A bond to O is broken or made if it passes that by 0.15 Å on both sides.", "film's_making": "The film is modelled by 8 cubic, periodic and stoichiometric cells of 180 atoms, with no surface and no hydrogen of their own. A learned potential cooled each from a melt, at 10 K/ps from 1,900 to 700 K, at no pressure. r²SCAN relaxed the cells to zero pressure, though a cube keeps a shear stress of about 1 GPa, and aged them: it put a vacancy (neutral, and +2) or a proton at each O, or a hydride beside each metal atom, relaxed, undid that and relaxed again, and kept any form that was over 0.04 eV lower with no O–O or metal–metal bond. A wider search can still find lower ones. A sputtered or ALD film isn't made so, and its structure may differ.", "known_errors": "In six cells of different compositions, r²SCAN's search for the ionised vacancy went on with more starts at every O, about 65% more hops and a longer anneal at 1,000 K, which lowered the lowest site in two, by 0.05 and 0.15 eV (2 and 10% of the long-range barrier). None of those cells was of lowered density. A minimum that is nearer to several relaxed films than to the first takes the greatest of their gains, which may be too much. At the search's own sites every method takes r²SCAN's gain, which the lowest has in about a third of the cells. Some of a site's depth in a hybrid may be a gain of the film's that r²SCAN lacks. The remaining tests were of defects at single sites in such films. Forms in five compositions were relaxed again in cells eight times as large, in r²SCAN at the lower cutoff and with no new search. Some bare vacancies then gave their electrons to the band, and fell by 0.4 to 1.5 eV (30% of r²SCAN's gap or more), so the small cell can hold forms that a film wouldn't. They were all three neutral ones whose filled level lay within 0.3 eV of the conduction edge, three of 13 from there to 0.7, and seven of nine at +1 within 0.6, but none of 13 deeper forms. With electrons kept at the defect, 39 levels moved by 0.05 eV (root mean square; 4% of that gap), and 81 formation energies by 0.06, but 20 others, in which more than five atoms move over 0.5 Å, by 0.18 (15%). At the same structures, 16 r²SCAN levels differed in VASP by 0.04 eV, and 40 formation energies by 0.07 (root mean squares; 3 and 5% of the gap). From each method's conduction edge, 29 levels lay on average 0.57 eV higher in r²SCAN than in the RPA with G₀W₀'s edge, and 0.40 higher in HSE06 (19 and 14% of G₀W₀'s gap). DD-PBE0's and HISS's differed from the RPA's by 2 and 5% of it (root mean squares), though their gaps are 17% wider.", "lab_check": "We found no measured thermodynamic level or formation energy of this defect in an amorphous film, so those and their trends with composition are unchecked. In crystalline ZnO, each method makes the vacancy deep, with no stable +1 charge, as is observed. Its filled level's depth there was 32% (1.0 eV) less than its absorption peak's energy in HSE06, which misses our bar of 0.8 eV, and 9 to 11% less in DD-PBE0 and HISS. With no bar set, 53 neutral vacancies' filled levels in amorphous InGaZnO₄ were compared with the mean optical depths of states in two sorts of transistor, which were put down to vacancies only by comparison with DFT. On average HSE06's were 17 and 31% too shallow, DD-PBE0's 36 and 13% too deep, and HISS's within 15%. HSE06's gap of amorphous InGaZnO₄ is 21% under measured ones, and DD-PBE0's and HISS's are 8 to 9% over.", "cell": {"name": "cell 4", "atoms": "In36 Ga36 O108", "side_Å": 13.31, "film's_density_g/cm³": 6.02, "defects_per_cm³": "4e+20"}, "table_in_r²SCAN": {"columns": "the O that was taken out and its metals; after a plain relaxation, the O whose place is vacant, the furthest move of an atom in Å and the energy; and the energy of the lowest minimum that was found with the first O's place vacant. Energies are in eV, over the table's lowest.", "rows": ["72 Ga2 72 1.1 2.89 2.60", "73 InGa2 73 1.1 2.48 2.42", "74 InGa2 74 1.3 3.08 2.61", "75 In2Ga2 75 1.4 1.51 0.80", "76 InGa2 76 1.2 1.34 1.34", "77 Ga3 77 1.0 3.23 3.23", "78 InGa2 78 1.3 2.17 2.18", "79 In3Ga 79 1.4 1.74 1.74", "80 In2Ga 80 1.3 3.44 3.44", "81 Ga3 81 1.2 1.08 0.83", "82 In2 82 0.8 0.84 0.84", "83 InGa2 83 1.2 0.98 0.91", "84 InGa2 84 0.9 1.48 1.44", "85 InGa2 85 0.7 3.30 3.30", "86 In3Ga 86 0.9 1.68 1.68", "87 InGa2 124 1.4 1.47 2.04", "88 In2Ga 112 1.8 0.92 none", "89 InGa2 112 1.8 0.96 2.26", "90 InGa2 90 1.0 0.65 0.16", "91 In3Ga 129 2.5 2.06 3.32", "92 InGa2 92 0.9 2.34 1.59", "94 InGa2 94 1.0 3.73 3.73", "95 In3 95 0.9 1.62 1.28", "96 In3 96 0.7 1.71 1.71", "97 In2Ga2 97 1.1 3.00 2.80", "98 InGa2 98 1.0 2.49 2.36", "100 In4 100 1.2 1.09 1.09", "101 Ga3 101 0.7 2.77 2.40", "102 InGa2 102 1.2 3.00 3.00", "103 InGa2 103 1.1 3.53 2.47", "104 In3Ga 137 2.8 1.26 3.00", "105 InGa2 105 0.9 2.33 2.33", "106 In3Ga 106 1.4 0.92 0.92", "107 In2Ga 107 1.6 2.33 2.33", "108 InGa2 152 3.1 1.45 none", "109 In2Ga 109 1.0 2.06 2.06", "110 In2Ga 110 0.6 1.04 0.79", "111 In2Ga2 111 1.1 3.01 2.94", "112 InGa2 112 1.2 0.41 0.27", "113 In2Ga 113 0.9 2.49 2.49", "114 InGa2 114 0.9 1.91 1.39", "115 In4 115 1.8 0.00 0.00", "116 In4 116 1.2 1.68 0.62", "117 InGa2 117 0.8 1.94 1.94", "118 In3Ga 159 1.9 1.26 2.24", "119 In2Ga2 119 1.3 0.64 0.41", "120 In2Ga 120 0.4 1.91 1.51", "121 In3 121 0.6 2.78 2.78", "122 In4 122 0.7 1.73 1.73", "123 InGa2 158 1.6 1.87 2.78", "124 In2Ga 124 0.9 1.55 1.45", "125 InGa2 164 1.6 1.69 0.97", "126 In2Ga 128 3.0 1.38 1.39", "127 Ga3 127 1.1 1.81 1.81", "128 InGa2 128 1.0 1.39 1.29", "129 In2Ga 129 0.6 2.06 2.03", "130 In2Ga 130 0.8 1.27 0.21", "132 In2Ga 145 1.8 2.32 2.91", "133 In2Ga 133 1.2 1.16 1.16", "134 InGa2 134 1.2 2.82 2.70", "135 InGa2 135 1.1 2.78 2.78", "136 In4 136 1.0 2.20 2.20", "137 In2Ga2 137 0.6 1.01 1.01", "138 InGa2 138 0.9 1.90 1.90", "139 InGa2 139 1.4 2.50 2.50", "140 In2Ga 140 1.2 1.49 1.49", "141 In2Ga 141 0.7 1.98 1.98", "142 InGa2 157 2.7 1.46 2.97", "143 In2Ga 143 1.2 2.43 2.43", "144 In2Ga 144 0.9 2.38 2.17", "145 In3 145 0.6 2.05 2.04", "146 InGa2 146 0.7 1.81 0.35", "147 InGa2 147 1.3 1.60 1.60", "148 In2Ga2 148 1.1 1.37 1.37", "149 InGa2 82 1.7 1.32 1.19", "150 In2Ga 90 1.9 0.16 none", "151 In3 151 1.2 1.60 0.64", "152 In3Ga 152 0.9 1.45 1.45", "153 In3Ga 153 0.9 2.28 2.28", "154 In3Ga 154 0.8 1.87 1.87", "155 InGa2 155 1.1 1.48 1.48", "156 InGa2 156 1.0 3.04 2.54", "157 In3Ga 157 1.1 1.46 0.61", "158 In2Ga2 116 1.8 0.62 1.05", "159 In4 159 0.7 1.44 0.76", "160 InGa2 160 1.3 1.60 1.60", "161 In3Ga 161 0.8 1.87 1.87", "162 InGa2 162 1.5 2.80 2.80", "163 In3 163 0.6 2.16 2.04", "164 In3Ga 95 1.7 1.38 0.26", "165 InGa2 129 2.9 2.04 3.15", "166 In4 166 0.8 2.26 2.16", "167 In3Ga 167 0.9 0.59 0.03", "168 In4 168 0.4 2.10 2.10", "169 InGa2 169 1.1 2.38 1.96", "170 InGa3 169 1.5 2.61 2.80", "171 In3Ga 124 2.2 1.55 2.53", "172 InGa2 172 1.1 1.61 1.61", "173 In2Ga 173 1.0 1.87 0.70", "174 In2Ga 174 1.2 1.98 1.98", "175 In2Ga 175 1.2 0.73 0.73", "176 InGa2 176 1.2 2.43 2.37", "177 InGa2 177 0.9 3.26 3.26", "178 InGa2 153 2.6 2.45 none", "179 InGa2 179 1.1 0.92 0.25"], "after_a_plain_relaxation": {"mean_eV": 1.86, "standard_deviation_eV": 0.76, "mean_by_metals_eV": {"In3Ga": "1.53 at 14 sites", "In4": "1.56 at 8 sites", "In2Ga2": "1.65 at 8 sites", "In2Ga": "1.76 at 21 sites", "In3": "1.99 at 6 sites", "InGa2": "2.05 at 42 sites", "Ga3": "2.22 at 4 sites"}}}, "O_whose_plain_relaxation_failed_or_spanned_the_cell": {"In2Ga": 2}, "cell's_gap_eV": {"r²SCAN": 1.42, "HSE06": 2.5, "DD-PBE0": 3.45, "HISS": 3.5, "HSE06, relaxed": 2.54}, "lowest_at_charge_+2": [{"site": "O 115 (In4)", "film's_change": {"furthest_move": "O by 2.30 Å", "move_over_0.5_Å": "11 O, 5 In and 2 Ga", "bonds_broken": "7 In–O and 3 Ga–O", "bonds_made": "11 In–O and 2 Ga–O"}, "atoms_within_3.5_Å_xyz": "O -1.82 0.68 0.22; In 0.04 1.02 1.82; In -1.64 -1.23 -0.73; O -0.57 0.07 -2.15; In -0.86 1.98 -1.33; O -0.02 -2.52 -0.69; O 2.07 0.85 1.37; O -0.02 2.73 0.57; O 2.33 -1.80 1.00; O -0.90 -0.22 3.12; O -2.42 -2.25 1.13", "formation_energy_eV": {"r²SCAN": 1.73, "DD-PBE0": 2.96, "HISS": 3.41}, "notes": ["Here or in a minimum beside it the film itself has relaxed for good, for which 0.19 eV, from the search, was added to every method's energy."]}, {"site": "O 115 (In4)", "film's_change": {"furthest_move": "In by 1.81 Å", "move_over_0.5_Å": "2 In and 2 O", "bonds_broken": "4 In–O and 1 Ga–O", "bonds_made": "8 In–O"}, "atoms_within_3.5_Å_xyz": "O -1.78 0.67 0.25; In -0.03 1.05 1.87; In -1.62 -1.24 -0.84; O -0.71 0.06 -2.30; In -0.86 1.95 -1.34; O 2.04 0.85 1.47; O 0.03 -2.53 -0.93; O -0.05 2.75 0.60; O 2.36 -1.79 0.93; O -0.98 -0.35 3.13; O -2.09 -2.43 0.90", "formation_energy_eV": {"r²SCAN": 1.74, "HSE06": 2.03, "DD-PBE0": 2.87, "HISS": 3.14, "HSE06, relaxed": 2.09}}, {"site": "O 167 (In3Ga)", "its_metals_in_the_perfect_film_(and_how_many_O_each_has)": "Ga at 1.97 Å (6 O), In at 2.12 Å (5 O), In at 2.23 Å (6 O), In at 2.26 Å (6 O)", "film's_change": {"furthest_move": "Ga by 1.65 Å", "move_over_0.5_Å": "2 Ga, 1 In and 3 O", "bonds_broken": "4 In–O and 2 Ga–O", "bonds_made": "4 In–O and 2 Ga–O"}, "atoms_within_3.5_Å_xyz": "In 0.03 1.09 -1.47; O 1.71 0.70 -0.21; O -0.75 1.78 0.45; In 1.64 -1.56 0.39; O -0.45 -2.10 0.86; In 0.99 1.48 1.62; O -1.25 -0.32 -2.49; O 1.12 -2.11 -1.61; O 1.87 -0.51 2.25; Ga -1.77 -1.64 2.06; O -2.68 -0.01 1.99; O 1.44 0.59 -2.99; Ga -2.53 -1.45 -1.86; O -0.24 1.11 3.29", "formation_energy_eV": {"r²SCAN": 1.76, "HSE06": 1.95, "DD-PBE0": 2.77, "HISS": 2.89, "HSE06, relaxed": 2.02}}, {"site": "O 164 (In3Ga)", "its_metals_in_the_perfect_film_(and_how_many_O_each_has)": "Ga at 1.85 Å (4 O), In at 2.24 Å (5 O), In at 2.40 Å (7 O), In at 2.40 Å (6 O)", "film's_change": {"furthest_move": "Ga by 1.76 Å", "move_over_0.5_Å": "3 Ga, 3 In and 5 O", "bonds_broken": "6 In–O and 4 Ga–O", "bonds_made": "5 In–O and 3 Ga–O"}, "atoms_within_3.5_Å_xyz": "O 0.58 1.94 -0.56; O -0.80 -1.61 1.62; Ga 0.16 1.17 -2.21; In -1.80 0.19 1.74; O 2.37 -0.57 0.59; In 1.12 -2.18 0.85; In 2.32 1.47 0.38; O 0.74 -0.50 -2.64; O -1.57 1.78 -2.01; O 0.24 -2.94 -1.11; O -1.73 2.22 1.48; O 1.73 1.27 2.47; In -1.16 3.16 -0.42; O -3.36 -0.35 0.36; O -2.21 -1.32 -2.32", "formation_energy_eV": {"r²SCAN": 1.99, "HSE06": 2.0, "DD-PBE0": 2.8, "HISS": 2.78}, "notes": ["The fit picked this site."]}], "lowest_at_charge_0,_from_226_starts": [{"site": "O 82 (In2)", "trapped_electrons": {"of_the_highest_filled_level": "In with 3 O has 26% (and gains 0.63 e), In with 4 O has 18% (and gains 0.44 e)", "closest_of_those_metals": "In–In at 2.76 Å, against 3.23 in the perfect film"}, "film's_change": {"furthest_move": "In by 0.26 Å"}, "atoms_within_3.5_Å_xyz": "In -0.94 -0.56 1.46; In 0.59 1.61 0.68; O -1.92 0.31 -2.01; O 0.65 -1.82 2.12; O 1.96 1.96 -0.94; O 2.22 -1.00 -1.70; O -2.89 -0.07 0.81; Ga 2.02 0.77 -2.33; O 0.21 -3.15 -0.51; Ga 0.97 -2.35 -2.06; O -1.23 0.80 3.10; Ga -2.02 -1.49 -2.37; Ga 1.36 -3.03 0.96", "formation_energy_eV": {"r²SCAN": 2.25, "HSE06": 2.04, "DD-PBE0": 2.08, "HISS": 2.35, "HSE06, relaxed": 2.04}}, {"site": "O 99 (In2Ga)", "trapped_electrons": {"of_the_highest_filled_level": "Ga with 3 O has 17% (and gains 0.57 e), In with 3 O has 16% (and gains 0.57 e)", "closest_of_those_metals": "Ga–In at 2.65 Å, against 3.46 in the perfect film"}, "film's_change": {"furthest_move": "In by 0.60 Å", "move_over_0.5_Å": "2 In", "bonds_made": "1 In–O"}, "atoms_within_3.5_Å_xyz": "Ga 0.50 1.48 -0.38; In 0.99 -1.11 -0.62; O -1.15 1.85 0.52; O -1.98 -0.46 -1.59; In -2.76 0.62 0.08; O 0.15 2.16 -2.10; O 1.67 2.48 0.77; O 2.72 -1.31 0.71; O 0.38 -2.98 -1.12; O -0.78 -2.52 1.83", "formation_energy_eV": {"r²SCAN": 2.59, "HSE06": 2.45, "DD-PBE0": 2.51, "HISS": 2.85, "HSE06, relaxed": 2.45}}], "level_(+2/0)_from_the_conduction_edge_eV": {"r²SCAN": 0.26, "HSE06": 0.05, "DD-PBE0": -0.35, "HISS": -0.21, "HSE06, relaxed": 0.01}, "methods_agree_on_its_sign": false, "notes": ["In the search, the defect was undone at 67 minima of charge +2, and gains of up to 0.19 eV were added back at 5 of all 499.", "Of the minima that the fit picked, 1 was converged and kept."], "run_times": ["rough r²SCAN relaxations of a search, in our DFT code, 89 runs (179 atoms): 74 to 967 s each on 8 vCPUs (AMD EPYC).", "rough r²SCAN relaxations of a search, in our DFT code, 46 runs (179 to 180 atoms): 11 to 60 s each on one H200.", "relaxations with a learned potential, and not DFT, 2 runs (179 atoms): 87 to 114 s each on one shared H100.", "anneals by molecular dynamics, and relaxations with a learned potential, and not DFT, 2 runs (179 atoms): 324 to 411 s each on one shared H100.", "r²SCAN single points at the search's sites, with the search for lower states, in our DFT code, 7 runs (179 atoms): 69 to 122 s each on one H200.", "r²SCAN relaxation and single point, in our DFT code, 11 runs (179 to 180 atoms): 12 to 20 s each on one H200.", "single points in HSE06, DD-PBE0, HISS, with the search for lower states, in our DFT code, 20 runs (179 to 180 atoms): 39 to 63 s each on one H200.", "HSE06 relaxation and single point, in our DFT code, 11 runs (179 to 180 atoms): 21 to 27 s each on one H200.", "single points in r²SCAN, HSE06, DD-PBE0, HISS, with the search for lower states, in our DFT code (180 atoms): 140 s on one H200.", "single points in HSE06, with the search for lower states, in our DFT code (180 atoms): 45 s on one H200.", "the whole cell's rough r²SCAN force constants, by finite differences, in our DFT code, 16 runs (179 atoms): 129 to 175 s each on one H200.", "r²SCAN saddle search and single point, in our DFT code, 9 runs (179 atoms): 13 to 19 s each on one H200.", "HSE06 saddle search and single point, in our DFT code, 9 runs (179 atoms): 29 to 42 s each on one H200.", "the molecule O₂ in each method, in our DFT code (2 atoms): 256 s on 8 vCPUs (AMD EPYC).", "r²SCAN relaxation and single point, in our DFT code (179 atoms): 207 s on 8 vCPUs (AMD EPYC).", "single points in HSE06, DD-PBE0, HISS, with the search for lower states, in our DFT code (179 atoms): 51 s on one H100.", "HSE06 relaxation and single point, in our DFT code (179 atoms): 23 s on one H100.", "the whole cell's rough r²SCAN force constants, by finite differences, in our DFT code (179 atoms): 149 s on one H100."]}